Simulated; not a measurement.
{"material": "amorphous SiO₂/largely crystalline HfO₂ with an oxide layer of 50% Rb and 50% Ta", "family": "dipole layers between amorphous silica and largely crystalline hafnia", "design": {"dopant": "Rb", "codopant": "Ta", "share": 50}, "added_cations_1e14_per_cm2": {"Rb": 3.63, "Ta": 3.63}, "method": "Learned potentials made this structure. NEP89 quenched the two films, and PET-MAD relaxed them, and then, with every mass set to 25 u, melted the middle of the stack at 5000 K, held it at 3200 K for 4.5 ps, cooled it to 1400 K in 9 ps and then to 100 K, and relaxed it. r²SCAN at 500 eV (PAW, Γ point, dipole correction) then relaxed it for up to 12 steps, towards 0.12 eV/Å. Atoms tagged 0 stayed where the potentials put them, and those tagged 2 moved as one body. The undoped stacks' and crystalline oxides' values were calculated beforehand in the DFT code, with the same PAW files. A threshold shift is the vacuum step of a blank, which is the same stack with a layer of HfO₂, less this stack's.", "check_against_measurements": "This method missed its check: for six elements, differences between mean shifts were 0.32 V off, where 0.25 was allowed and predicting no change gives 0.44. That supports a large change's direction, and not its size. The other quantities are unchecked. No measured shift was compared for Rb.", "limits": "There is no silicon channel, gate metal or fixed charge, and the layer was put at the interface by hand. The potentials have no explicit long-range electrostatics. PET-MAD's energies favour large dipoles more than r²SCAN's do, so it probably exaggerates differences between layers. The slab's free faces can set its gap. The melt's height is fixed by an assumed volume for each oxide, which the added thickness mostly repeats.", "note": "This is one small glass. Its step scatters from glass to glass by 0.6 to 1.2 V, depending on the layer, so only the mean of many is a prediction. A state's shares are as the DFT code divides it among the atoms, and another division would give other shares.", "zero_of_the_shifts": "The blank only adds HfO₂ to HfO₂, which should shift nothing, yet its vacuum step lies 0.26 ± 0.05 V from that of the stack with no layer, for an unknown cause. So the zero of these shifts is unsure by about that much, and those from the blank were mostly more negative than the measured ones.", "threshold_shift_of_all_cells_V": {"mean": -1.18, "standard_error": 0.084, "cells": 128, "mean_from_the_stack_with_no_layer": -0.916}, "r2SCAN": {"vacuum_step_hafnia_less_silica_eV": -0.78, "slab_gap_eV": 3.799, "highest_filled_state_shares": {"Si": 0.0, "O": 0.96, "Hf": 0.03, "Rb": 0.0, "Ta": 0.0}, "lowest_empty_state_shares": {"Si": 0.01, "O": 0.36, "Hf": 0.08, "Rb": 0.0, "Ta": 0.54}, "threshold_shift_V": -0.486, "largest_force_left_eV_per_angstrom": 0.107, "dopants": {"Rb": {"effective_coordination_number": 6.35, "oxygen_bond_angstrom": 2.967, "share_of_its_oxygens_on_Si": 0.57, "share_of_its_oxygens_on_Hf": 0.26}, "Ta": {"effective_coordination_number": 4.6, "oxygen_bond_angstrom": 1.922, "share_of_its_oxygens_on_Si": 0.16, "share_of_its_oxygens_on_Hf": 0.63}}, "Si_O_Si_bridges": 47, "oxygens_on_one_Si": 3, "O_O_bonds": 0}, "structure_from_the_learned_potentials": {"cell_angstrom": [10.5, 10.5, 30.0], "elements": "Si O Si O O O O O O Si O O Si O O O Si O O O Si O O O Si O O O O O Si O Si Si Si Si Si Si O O O O O Si Si O O O Si O O Si O Si Si O O Si O Si O O O O Si O O O O O Si O O O O Hf O O O O Hf O O Hf O Hf Hf O O O O O Hf O Hf O Hf O Hf Hf Hf O Hf O Hf O Hf O Hf O O Hf O O Hf O Hf O O O O O O Hf Hf Hf Hf O O O O Hf O O O O O O O O O Hf O O Rb O O Rb Ta Ta Rb O O O O O O Ta Rb Ta O O O O", "tags": "11010110011110111000000011111010111100011100100100101001100110111001000112222112122212121111211211121212221122211211221112111221122222221111221211111111111111111111", "positions_angstrom": [[8.761, 3.484, 11.572], [5.16, 0.768, 15.241], [9.562, 9.841, 6.739], [10.164, 7.341, 11.82], [8.583, 8.67, 6.131], [10.207, 3.128, 12.232], [1.602, 1.549, 12.288], [3.155, 3.699, 8.294], [9.185, 4.072, 6.034], [3.505, 5.128, 11.714], [2.71, 10.497, 10.478], [0.532, 9.899, 11.928], [7.805, 8.439, 9.893], [2.905, 9.26, 8.027], [3.885, 8.181, 10.308], [5.896, 2.865, 10.532], [2.712, 9.098, 9.627], [1.441, 1.63, 7.73], [7.373, 2.01, 6.214], [2.531, 6.176, 7.744], [7.741, 3.559, 6.665], [5.068, 5.57, 8.024], [2.299, 7.861, 5.804], [6.284, 1.317, 8.485], [2.217, 10.495, 12.078], [1.244, 2.959, 10.02], [9.332, 8.976, 9.974], [5.022, 4.698, 12.087], [6.133, 0.411, 12.725], [8.574, 0.166, 7.756], [6.522, 9.425, 12.241], [7.752, 3.458, 8.321], [3.818, 8.015, 11.94], [7.05, 2.469, 9.431], [5.894, 3.34, 12.105], [4.923, 0.977, 13.637], [7.122, 0.737, 7.229], [2.515, 6.272, 6.126], [0.587, 4.054, 7.75], [2.624, 8.899, 12.543], [5.109, 2.576, 13.314], [3.413, 5.429, 10.147], [2.121, 0.061, 5.826], [1.067, 1.28, 6.161], [8.764, 6.488, 11.89], [4.037, 5.784, 5.65], [10.129, 0.573, 5.826], [1.32, 8.314, 9.943], [3.575, 5.255, 8.578], [0.416, 9.106, 7.251], [7.46, 3.443, 12.592], [7.108, 8.424, 6.83], [3.513, 0.502, 13.117], [5.492, 5.781, 6.464], [1.964, 9.177, 6.701], [6.89, 9.554, 10.659], [5.288, 8.405, 12.477], [1.657, 3.068, 8.466], [7.347, 8.009, 8.39], [1.234, 2.935, 11.619], [7.671, 7.167, 10.897], [6.373, 9.893, 6.671], [3.345, 6.543, 12.455], [2.304, 4.091, 12.142], [0.107, 8.672, 10.948], [0.985, 2.749, 5.452], [1.237, 5.369, 5.578], [8.381, 2.382, 10.428], [6.233, 7.219, 6.198], [6.572, 4.59, 6.137], [0.334, 4.105, 6.149], [8.947, 5.034, 11.183], [5.851, 6.994, 14.933], [2.365, 8.18, 22.728], [0.602, 3.246, 24.543], [4.114, 7.066, 23.014], [5.859, 5.66, 22.529], [0.691, 1.471, 20.852], [4.087, 9.574, 17.194], [7.618, 0.439, 24.48], [5.976, 0.08, 20.434], [4.11, 3.25, 24.541], [0.608, 0.437, 24.486], [4.107, 1.815, 23.016], [0.627, 6.836, 20.881], [0.614, 7.063, 23.021], [9.463, 5.537, 20.424], [7.606, 3.249, 24.539], [7.501, 1.656, 20.723], [0.924, 3.513, 17.363], [2.015, 0.839, 18.608], [6.199, 3.936, 19.21], [9.356, 4.399, 24.116], [7.629, 9.546, 20.734], [5.777, 5.632, 20.364], [2.352, 0.403, 22.531], [9.35, 0.025, 20.369], [4.164, 6.942, 20.843], [7.633, 2.467, 18.86], [2.356, 4.398, 24.116], [2.344, 10.459, 20.454], [5.858, 2.931, 22.721], [0.446, 7.947, 18.984], [4.106, 5.69, 24.482], [0.604, 1.813, 23.014], [4.12, 8.498, 24.543], [7.797, 8.036, 18.058], [0.535, 9.432, 20.518], [5.859, 4.4, 24.11], [7.613, 8.499, 24.541], [5.864, 8.183, 22.719], [4.356, 8.037, 18.964], [1.24, 5.988, 18.621], [9.357, 5.659, 22.535], [2.361, 5.424, 20.416], [4.219, 4.364, 20.805], [9.367, 9.651, 24.112], [9.367, 8.181, 22.727], [2.389, 3.611, 19.413], [9.415, 1.426, 18.885], [1.74, 0.362, 15.666], [0.618, 8.496, 24.548], [3.665, 6.034, 18.604], [4.318, 2.943, 19.349], [0.428, 2.852, 19.257], [7.609, 1.815, 23.01], [5.866, 9.648, 24.111], [7.609, 6.249, 20.961], [4.288, 9.504, 20.429], [5.861, 0.406, 22.529], [7.605, 5.691, 24.488], [7.614, 7.066, 23.015], [4.11, 0.439, 24.484], [2.355, 2.927, 22.731], [9.362, 0.406, 22.524], [2.35, 5.655, 22.533], [0.964, 8.624, 17.078], [5.621, 1.33, 18.742], [6.169, 6.954, 18.799], [6.214, 9.438, 18.523], [0.608, 5.688, 24.493], [2.365, 9.648, 24.116], [4.0, 1.509, 20.824], [9.356, 2.933, 22.722], [2.351, 2.785, 14.817], [9.193, 6.8, 18.892], [2.417, 8.706, 19.118], [1.179, 7.341, 14.487], [2.194, 10.042, 17.177], [2.388, 4.773, 17.448], [5.789, 4.44, 15.779], [8.314, 6.428, 13.451], [2.508, 5.404, 15.78], [0.539, 4.276, 20.749], [7.095, 9.33, 16.148], [8.361, 7.136, 16.316], [7.691, 9.017, 13.298], [5.993, 0.177, 16.907], [9.604, 0.7, 14.157], [7.448, 7.665, 14.754], [3.869, 3.472, 17.404], [7.289, 1.552, 16.973], [9.28, 9.263, 18.647], [9.021, 3.914, 19.219]]}, "structure_after_r2SCAN": {"cell_angstrom": [10.5, 10.5, 30.0], "elements": "Si O Si O O O O O O Si O O Si O O O Si O O O Si O O O Si O O O O O Si O Si Si Si Si Si Si O O O O O Si Si O O O Si O O Si O Si Si O O Si O Si O O O O Si O O O O O Si O O O O Hf O O O O Hf O O Hf O Hf Hf O O O O O Hf O Hf O Hf O Hf Hf Hf O Hf O Hf O Hf O Hf O O Hf O O Hf O Hf O O O O O O Hf Hf Hf Hf O O O O Hf O O O O O O O O O Hf O O Rb O O Rb Ta Ta Rb O O O O O O Ta Rb Ta O O O O", "tags": "11010110011110111000000011111010111100011100100100101001100110111001000112222112122212121111211211121212221122211211221112111221122222221111221211111111111111111111", "positions_angstrom": [[8.785, 3.437, 11.5], [5.143, 0.612, 15.084], [9.562, 9.841, 6.739], [10.196, 7.256, 11.677], [8.583, 8.67, 6.131], [10.204, 3.102, 12.211], [1.585, 1.503, 12.272], [3.155, 3.699, 8.294], [9.185, 4.072, 6.034], [3.485, 5.113, 11.713], [2.661, 10.476, 10.419], [0.518, 9.859, 11.867], [7.801, 8.399, 9.878], [2.905, 9.26, 8.027], [3.858, 8.163, 10.321], [5.901, 2.9, 10.489], [2.697, 9.07, 9.612], [1.441, 1.63, 7.73], [7.373, 2.01, 6.214], [2.531, 6.176, 7.744], [7.741, 3.559, 6.665], [5.068, 5.57, 8.024], [2.299, 7.861, 5.804], [6.284, 1.317, 8.485], [2.2, 10.463, 12.019], [1.244, 2.935, 10.014], [9.304, 8.98, 9.954], [5.0, 4.686, 12.084], [6.29, 0.348, 12.698], [8.574, 0.166, 7.756], [6.538, 9.341, 12.188], [7.752, 3.458, 8.321], [3.782, 8.005, 11.953], [7.053, 2.458, 9.417], [5.917, 3.365, 12.06], [5.005, 0.917, 13.486], [7.122, 0.737, 7.229], [2.515, 6.272, 6.126], [0.587, 4.054, 7.75], [2.59, 8.892, 12.553], [5.206, 2.524, 13.256], [3.402, 5.424, 10.145], [2.121, 0.061, 5.826], [1.067, 1.28, 6.161], [8.826, 6.367, 11.716], [4.037, 5.784, 5.65], [10.129, 0.573, 5.826], [1.303, 8.284, 9.874], [3.575, 5.255, 8.578], [0.416, 9.106, 7.251], [7.484, 3.502, 12.511], [7.108, 8.424, 6.83], [3.63, 0.494, 12.854], [5.492, 5.781, 6.464], [1.964, 9.177, 6.701], [6.823, 9.47, 10.598], [5.249, 8.412, 12.491], [1.657, 3.068, 8.466], [7.347, 8.009, 8.39], [1.228, 2.9, 11.614], [7.696, 7.071, 10.798], [6.373, 9.893, 6.671], [3.312, 6.528, 12.449], [2.293, 4.061, 12.133], [0.097, 8.646, 10.884], [0.985, 2.749, 5.452], [1.237, 5.369, 5.578], [8.374, 2.296, 10.403], [6.233, 7.219, 6.198], [6.572, 4.59, 6.137], [0.334, 4.105, 6.149], [9.022, 4.938, 10.962], [5.892, 6.7, 14.685], [2.501, 7.768, 22.366], [0.738, 2.834, 24.181], [4.25, 6.654, 22.653], [5.996, 5.248, 22.167], [0.827, 1.084, 20.486], [4.219, 9.204, 16.84], [7.754, 0.027, 24.118], [6.112, -0.318, 20.085], [4.246, 2.838, 24.18], [0.745, 0.025, 24.124], [4.244, 1.403, 22.655], [0.77, 6.452, 20.528], [0.75, 6.651, 22.66], [9.604, 5.161, 20.076], [7.742, 2.837, 24.177], [7.645, 1.244, 20.364], [1.038, 3.179, 17.03], [2.164, 0.473, 18.244], [6.334, 3.561, 18.865], [9.493, 3.987, 23.754], [7.776, 9.125, 20.306], [5.91, 5.25, 20.016], [2.489, -0.009, 22.17], [9.496, -0.344, 20.004], [4.287, 6.552, 20.485], [7.779, 2.108, 18.523], [2.492, 3.986, 23.755], [2.483, 10.083, 20.099], [5.994, 2.519, 22.36], [0.585, 7.598, 18.64], [4.243, 5.278, 24.121], [0.74, 1.401, 22.652], [4.256, 8.086, 24.181], [7.919, 7.708, 17.831], [0.67, 9.051, 20.182], [5.995, 3.988, 23.749], [7.75, 8.087, 24.179], [6.001, 7.771, 22.358], [4.472, 7.666, 18.622], [1.354, 5.632, 18.289], [9.493, 5.247, 22.174], [2.486, 5.044, 20.074], [4.345, 3.992, 20.441], [9.503, 9.239, 23.75], [9.504, 7.769, 22.366], [2.514, 3.238, 19.071], [9.558, 1.068, 18.518], [1.858, -0.022, 15.319], [0.755, 8.084, 24.187], [3.784, 5.688, 18.242], [4.43, 2.578, 18.999], [0.565, 2.489, 18.904], [7.746, 1.403, 22.648], [6.003, 9.236, 23.75], [7.745, 5.861, 20.598], [4.421, 9.115, 20.098], [5.998, -0.006, 22.167], [7.741, 5.279, 24.127], [7.75, 6.654, 22.654], [4.247, 0.027, 24.123], [2.491, 2.515, 22.369], [9.499, -0.006, 22.163], [2.486, 5.243, 22.171], [1.096, 8.243, 16.728], [5.736, 0.963, 18.401], [6.283, 6.589, 18.477], [6.308, 9.087, 18.187], [0.744, 5.276, 24.132], [2.502, 9.236, 23.755], [4.127, 1.125, 20.463], [9.492, 2.521, 22.361], [2.491, 2.457, 14.667], [9.325, 6.469, 18.588], [2.549, 8.361, 18.754], [1.031, 6.958, 14.247], [2.333, 9.66, 16.823], [2.512, 4.453, 17.104], [6.103, 4.21, 15.701], [8.412, 6.202, 13.271], [2.565, 5.118, 15.454], [0.67, 3.894, 20.399], [7.171, 9.088, 15.794], [8.386, 6.836, 16.083], [7.747, 8.796, 13.109], [6.081, -0.113, 16.62], [9.579, 0.408, 14.406], [7.473, 7.411, 14.535], [4.006, 3.156, 17.067], [7.426, 1.245, 16.645], [9.452, 8.938, 18.266], [9.15, 3.554, 18.864]]}, "run_times": ["melt and quench of 2 cells with the learned potential PET-MAD, 64 runs (164 atoms): 2,657 to 6,683 s each on 4 vCPUs (AMD EPYC, Intel Xeon).", "r²SCAN relaxation, 128 runs (164 atoms): 102 to 1,099 s each on 16 vCPUs (AMD EPYC, Intel Xeon).", "HSE06 single point, 4 runs (164 atoms): 450 to 1,037 s each on 16 vCPUs (AMD EPYC, Intel Xeon)."]}